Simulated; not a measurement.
{"formula": "Ta3Fe2", "space_group": "P4/mmm", "property": "orbital make-up of the electronic states", "method": {"name": "r²SCAN, with Löwdin's projections of the states", "program": "our DFT code", "known_error": "In our tests on 61 crystals, our DFT code and VASP agreed within 0.05 eV on a centre and 1 point on a share nine times in ten, but another choice of orbitals often changes a share by 10 to 60% of itself, and typically moves a centre by 0.1 eV, or by 0.3 for an early metal's d and 0.7 for a metal's p."}, "notes": ["Our DFT code projects the states on free atoms' orbitals, made orthogonal by Löwdin's method, and our own script averages over energy, so counts and shares are approximate.", "A shell's centre is the mean energy of the middle 80% of its filled states, over all its element's atoms, and its marks are the means around their 10% and 90% points. Its count includes its share of the bonds, so a formally empty shell has one too.", "Energies are from the Fermi level, and states are counted down to −12 eV, or −17 for Ta 5d. A shell may have gaps between its marks, so its centre is a mean and needn't be a level. Weight in a distant band can pull a mark far out, and the centre too.", "Densities of states are of both spins, and are converged to about 5%, except beside narrow peaks and in dips. Those at the Fermi level are averaged over about 0.1 eV, so beside a steep edge they take in its tail.", "The rest of the states lies in shells that aren't named, such as most elements' outer s, or in no orbital, as between the atoms. Most metals' empty p shells aren't projected on, so their neighbours' counts and shares take in part of that weight.", "These states are calculated without spin–orbit coupling, which would split Ta 5d.", "The remaining notes are on the crystal's structure and ground state.", "r²SCAN puts the magnetic metals Cr, Fe and Co too low in energy beside many of their compounds, so one that has been made can seem unstable, most of all where that element is among its competing phases.", "r²SCAN can give a metal moments that are too large, or that the real one lacks, and can choose the wrong order."], "caution": "The crystal's structure or ground state is in some doubt; see the notes after the results.", "values": {"filled_shells": {"Ta 5d": {"electrons_per_atom": 4.0, "centre_eV": -2.56, "lower_mark_eV": -4.6, "upper_mark_eV": -0.7}, "Fe 3d": {"electrons_per_atom": 6.8, "centre_eV": -2.21, "lower_mark_eV": -4.0, "upper_mark_eV": -0.8}}, "states_at_the_fermi_level_per_eV_per_atom": 0.63, "mean_states_per_eV_per_atom_in_ranges_from_the_fermi_level": {"−1.5 to 0 eV": 1.05, "−0.3 to 0 eV": 0.63, "0 to 0.3 eV": 0.68, "0 to 1.5 eV": 0.74}, "shares_at_the_fermi_level_percent": {"Ta 5d": 56, "Fe 3d": 27, "the rest": 16}, "states_at_the_fermi_level_per_eV_per_atom_of_its_element": {"Ta 5d": 0.59, "Fe 3d": 0.43}}, "structure": {"cell": {"a": 3.087, "c": 15.936}, "sites": [["Ta", "1a", 0, 0, 0], ["Ta", "1d", 0.5, 0.5, 0.5], ["Ta", "2g", 0, 0, 0.1906], ["Ta", "2g", 0, 0, 0.3828], ["Fe", "2h", 0.5, 0.5, 0.096], ["Fe", "2h", 0.5, 0.5, 0.2887]], "relaxed_in": "r²SCAN", "starting_structure": "a calculated one from the Alexandria database"}, "ground_state": {"method": "r²SCAN", "program": "our DFT code", "energy_above_hull_meV_per_atom": 54, "magnetic_order": "ferromagnetic", "kind_of_order_is_decided_in_this_method": false}, "notes_on_the_results": {"notes": ["Within 1.5 eV of the Fermi level the density of states, per eV and atom and averaged over about 0.1 eV, is highest (1.42) at −1.10 eV. Within 1.5 eV of the Fermi level it is lowest (0.57) at +0.90 eV.", "The remaining notes are on the crystal's structure and ground state.", "Learned potentials relaxed some other structures of this formula and put them higher, and DFT didn't calculate them, so one may still be lower.", "The magnetic order is undecided, since the lowest states are too close to rank with confidence."]}, "run_times": {"this_property": ["Our DFT code, r²SCAN single point with density of states (10 atoms, 432 k-points, 2,205-point k-mesh for the density of states, spin-polarised): 40 s on 16 vCPUs (AMD EPYC)."]}}